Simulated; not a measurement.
{"formula": "ScAl2Ge2", "space_group": "P-3m1", "property": "electric field gradients and quadrupole couplings", "method": {"name": "r²SCAN", "program": "dft", "known_error": "In our tests on 74 crystals, 83 quadrupole couplings of various elements lay typically 10% from the measured ones, and within 25% four times in five, though small ones can be far off."}, "notes": ["The gradients are for atoms at rest. Vzz is the tensor's principal value of largest size. A coupling is the size of eQVzz/h, for the isotope's tabulated quadrupole moment Q (Stone, IAEA, INDC(NDS)-0833, 2021)."], "caution": "Some of these results are doubtful; see the notes after them.", "structure": {"cell": {"a": 4.163, "c": 6.385}, "sites": [["Sc", "1a", 0, 0, 0], ["Al", "2d", "1/3", "2/3", 0.3525], ["Ge", "2d", "1/3", "2/3", 0.7545]], "relaxed_in": "r²SCAN", "starting_structure": "a calculated one, made by putting other elements into a structure from the Materials Project or the Crystallography Open Database and relaxing it with the learned potential PET-OMat"}, "values": {"sites": {"Sc": {"Vzz_1e21_V_per_m2": -0.53, "asymmetry": 0.0, "isotope": "45Sc", "quadrupole_coupling_size_MHz": 2.82, "highest_NQR_line_MHz": 0.605}, "Al": {"Vzz_1e21_V_per_m2": -0.11, "asymmetry": 0.0, "Vzz_axis": "along c (towards a neighbouring Ge)", "isotope": "27Al", "quadrupole_coupling_size_MHz": 0.388, "highest_NQR_line_MHz": 0.116}, "Ge": {"Vzz_1e21_V_per_m2": -0.03}}}, "ground_state": {"method": "r²SCAN", "program": "dft", "energy_above_hull_meV_per_atom": 13, "magnetic_order": "none"}, "notes_on_the_results": {"notes": ["By Löwdin's projections, Al's p orbital along the axis of Vzz holds 0.65 electrons, and the two across it 0.62 each on average. These counts move charge from anions to cations, so they compare only between sites with like neighbours, and to about 0.03 electron. In our tests an imbalance of under 0.2 electron followed the gradient poorly.", "At Sc and Ge, a coarser mesh of k-points may change the gradient by up to a quarter, or by 0.04 × 10²¹ V/m² where it is small.", "At Ge the asymmetry comes out as 0.00, and 73Ge's coupling and highest NQR line as 0.154 and 0.026 MHz. Only Vzz is given as a value, and it shows only that the gradient is near zero, since in a metal so small a one may be mostly the k-mesh's noise."]}, "run_times": {"this_property": ["r²SCAN single point with electric field gradients (5 atoms, 5,200 k-points): 11 s on 16 vCPUs (AMD EPYC).", "r²SCAN single point with electric field gradients (5 atoms, 2,250 k-points): 15 s on 4 vCPUs (AMD EPYC).", "r²SCAN single point (5 atoms, 1,125 k-points): 8 s on 4 vCPUs (AMD EPYC).", "Together these used 4.5 vCPU-minutes."]}}